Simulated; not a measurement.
{"formula": "TaNi2", "space_group": "I4/mmm", "property": "surface energy and work function", "of": {"face": "(1 0 1)", "termination": "Ni, with Ta at 0.97 Å beneath it as cut"}, "method": {"name": "r²SCAN on a slab", "program": "dft", "known_error": "In our r²SCAN tests, work functions were 0.2 eV too low on average and up to 0.7 (37 faces of 16 crystals), and five elements' mean surface energies within 21% of measurement; compounds' are untested."}, "notes": ["The slab has no spin, so any moment that Ni would take up at the face is left out.", "The surface stress is rough: in our test on one face of a metal, it went from 0.8 to 1.9 N/m with the mesh and the thickness.", "The slab is bare and stoichiometric. A learned potential (PET-OMat) chose its cut and starting positions, from which r²SCAN relaxed it. A reconstruction may have been missed, and no other thickness was tried.", "The values leave out spin–orbit coupling."], "structure": {"cell": {"a": 3.145, "c": 7.826}, "sites": [["Ta", "2a", 0, 0, 0], ["Ni", "4e", 0, 0, 0.3336]], "relaxed_in": "r²SCAN", "starting_structure": "a measured one from the Crystallography Open Database", "slab": {"atoms": 15, "thickness_A": 14.6, "surface_cell": {"a": 3.14, "b": 4.5, "gamma": 110.4}}}, "values": {"surface_energy_J_per_m2": 3.12, "work_function_eV": 4.94, "tensile_surface_stress_averaged_over_directions_N_per_m": 2.5, "outer_atoms_move_out_from_slab_middle_A": {"Ni": -0.16}}, "ground_state": {"method": "r²SCAN", "program": "dft", "energy_above_hull_meV_per_atom": 4, "magnetic_order": "none"}, "notes_on_the_results": {"notes": ["The cut breaks 30.2 Ta–Ni (2.58 Å), 22.6 Ni–Ni (2.58 to 2.60 Å) and 7.5 Ta–Ta (3.14 Å) bonds per nm², for the two new faces together."]}, "run_times": {"this_property": ["The learned potential PET-OMat, first guess at the structure, which DFT may not use (3 atoms): 6 s on 4 vCPUs (AMD EPYC).", "The learned potential PET-OMat, screening and relaxations of candidate slabs, 3 runs (at most 112 atoms): from 19 s (1 face) to 55 s (12 faces) on 16 vCPUs (Intel Xeon), summing to 96 s.", "r²SCAN relaxation in a fixed cell, 3 runs (cell with vacuum): from 25 s (12 atoms, 144 k-points, 3 steps) to 90 s (21 atoms, 81 k-points, 3 steps) on 16 vCPUs, summing to 2.7 min.", "r²SCAN single point, 2 runs (cell with vacuum): 31 s (21 atoms, 169 k-points) and 75 s (15 atoms, 324 k-points) on 16 vCPUs (AMD EPYC).", "r²SCAN single point, 4 runs: from 49 s (3 atoms, 5,070 k-points) to 67 s (3 atoms, 7,452 k-points) on 4 vCPUs, summing to 4.0 min.", "Together these used 1.9 vCPU-hours.", "These runs were for 3 cuts of its faces together."]}}